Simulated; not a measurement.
{"formula": "SrMn3I8", "space_group": "R-3m", "property": "relaxed structure and formation energy", "method": {"name": "r²SCAN+U+rVV10 (U = 1.7 eV on Mn)", "program": "our DFT code", "known_error": "On oxides and halides with a U in our tests, it missed measured formation enthalpies by 0.03 eV per atom and volumes by 2% on average. Its competing phases and elements may have used any of our builds. Put on one zero, their energies agreed within 0.13 meV per atom in nine of ten, but about one magnetic run in fifty ended in another state."}, "notes": ["A learned potential took the relaxation's first steps, and DFT finished it. No distortion of lower symmetry was looked for, except any that an order of spins or orbitals brings, so the crystal may be unstable against one.", "The values with spin–orbit coupling rest on a further run, with no atom moved and the spins started along c. All the others leave it out. In our tests on six compounds, our DFT code and VASP differed by 0.01 eV per atom on average in the coupling's effect on the formation energy.", "The hull is built from a list of measured and predicted phases of these elements, in the same method. Most of those were relaxed by a learned potential and then loosely by DFT, which in a few left the potential's cell as it was.", "The energies of the metals with a U, and of O₂, F₂ and Cl₂, each have a shift that is fitted to measured formation enthalpies.", "A label such as I1 counts that element's sites, in the structure's order.", "Our list of phases has no other structure of this formula, so none was compared.", "Its gap is called direct or indirect in the zone of the magnetic cell, which is twice as large as the crystal's primitive cell and folds its bands.", "In our tests on five chlorides and bromides, the gap in r²SCAN with a U was up to 1.5 eV too narrow.", "With spin–orbit coupling a gap in r²SCAN+U+rVV10 is usually too narrow, so it needn't be nearer the real one than the gap without.", "r²SCAN+U+rVV10 can choose the wrong magnetic order, or give one to a crystal that really has none."], "caution": "Some of these results are doubtful; see the notes after them.", "values": {"formation_energy_eV_per_atom": -1.085, "energy_above_hull_meV_per_atom": 37, "band_gap_eV": 3.18, "gap_is_direct": true, "least_direct_gap_eV": 3.18, "density_g_per_cm3": 4.75, "volume_Å3_per_atom": 36.91, "magnetic_order": "antiferromagnetic", "kind_of_order_is_decided_in_this_method": true, "net_moment_μB_per_formula_unit": 0.0, "formation_energy_with_spin_orbit_eV_per_atom": -1.067, "band_gap_with_spin_orbit_eV": 2.91, "dimensions_of_bonding": 2, "is_polar": false, "nearest_neighbours_Å": {"Mn–I": 2.95, "Sr–I": 3.18}, "neighbours": {"Sr": "6 I at 3.18 Å [SrI₆ octahedron, angles 87 to 93°]", "Mn": "6 I (4 at 2.95 and 2 at 2.98 Å) [MnI₆ octahedron, angles 85 to 95°]", "I1": "3 Mn at 2.98 Å", "I2": "2 Mn at 2.95 Å and 1 Sr at 3.18 Å"}, "lowest_mixture_of_other_formulas": [{"formula": "MnI2", "space_group": "P-3m1", "share_of_atoms": 0.75, "formation_energy_eV_per_atom": -0.848, "structure_is_from": "the Materials Project"}, {"formula": "SrI2", "space_group": "Pnma", "share_of_atoms": 0.25, "formation_energy_eV_per_atom": -1.944, "structure_is_from": "the Materials Project"}], "energy_above_that_mixture_meV_per_atom": 37}, "structure": {"cell": {"a": 8.597, "c": 20.758}, "sites": [["Sr", "3a", 0, 0, 0], ["Mn", "9e", 0.5, 0, 0], ["I", "6c", 0, 0, 0.2542], ["I", "18h", 0.1538, 0.8462, 0.5837]], "relaxed_in": "r²SCAN+U+rVV10 (U = 1.7 eV on Mn)", "before_relaxation": {"source": "a calculated one from the Alexandria database", "space_group": "C2/m", "cell": {"a": 14.996, "b": 8.655, "c": 9.205, "beta": 123.99}, "sites": [["Sr", "2a", 0, 0, 0], ["Mn", "2b", 0, 0.5, 0], ["Mn", "4e", 0.25, 0.25, 0], ["I", "4i", 0.258, 0, 0.2246], ["I", "4i", 0.2609, 0, 0.789], ["I", "8j", 0.0133, 0.2713, 0.7752]]}}, "notes_on_the_results": {"notes": ["The crystal's relaxation began in space group C2/m with 12 atoms in the primitive cell, and ended within 0.03 Å of the higher symmetry of space group R-3m.", "Through its 6 I, Sr shares edges with 6 Mn. Through its 6 I, Mn shares edges with 2 Sr and 4 Mn.", "The strongest bonds, judged by their lengths, form layers, and the shortest contact between those is I–I at 4.16 Å.", "The formation energy is relative to fcc Sr (ferromagnetic in r²SCAN+rVV10, unlike the real metal; the moments lower that metal by about 8 meV per Sr atom), Mn's fitted energy and solid I₂.", "Occupations of the d shells' natural orbitals, out of 1 for each spin, with U = 1.7 eV on Mn: Mn, majority 1.00 × 5 and minority 0.11, 0.10, 0.02 × 3.", "Its band edges weren't searched for again with spin–orbit coupling, so its gap with that may be too wide."]}, "run_times": {"relaxation_and_ground_state": ["The learned potential PET-OMat, first guess at the structure, which DFT may not use (12 atoms): 7 s on 4 vCPUs (AMD EPYC).", "Our DFT code, r²SCAN+U+rVV10 single point, 4 runs (12 atoms, spin-polarised): from 22 s (16 k-points, light settings) to 33 s (24 k-points) on 4 vCPUs (Intel Xeon), summing to 1.7 min.", "Our DFT code, r²SCAN+U+rVV10 single point, 9 runs (spin-polarised, light settings): from 8 s (24 atoms, 9 k-points) to 27 s (24 atoms, 24 k-points) on 16 vCPUs, summing to 2.2 min.", "Our DFT code, r²SCAN+U+rVV10 relaxation, 8 runs (spin-polarised): from 15 s (12 atoms, 24 k-points, 2 steps) to 87 s (24 atoms, 63 k-points, 2 steps) on 16 vCPUs (Intel Xeon), summing to 5.2 min.", "Our DFT code, r²SCAN+U+rVV10 single point with band energies, 4 runs (24 atoms, spin-polarised): from 44 s (9 k-points, bands at 11 k-points) to 3.0 min (63 k-points, bands at 43 k-points) on 16 vCPUs (Intel Xeon), summing to 7.8 min.", "Our DFT code, r²SCAN+U+rVV10+SOC single point with band energies (24 atoms, 9 k-points, bands at 11 k-points): 65 s on 16 vCPUs (AMD EPYC).", "Together these used 4.5 vCPU-hours."]}}